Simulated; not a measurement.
{"formula": "Mg2PtGa8", "space_group": "P4/mmm", "property": "orbital make-up of the electronic states", "method": {"name": "r²SCAN, with Löwdin's projections of the states", "program": "our DFT code", "known_error": "In our tests on 61 crystals, our DFT code and VASP agreed within 0.05 eV on a centre and 1 point on a share nine times in ten, but another choice of orbitals often changes a share by 10 to 60% of itself, and typically moves a centre by 0.1 eV, or by 0.3 for an early metal's d and 0.7 for a metal's p."}, "notes": ["Our DFT code projects the states on free atoms' orbitals, made orthogonal by Löwdin's method, and our own script averages over energy, so counts and shares are approximate.", "A shell's centre is the mean energy of the middle 80% of its filled states, over all its element's atoms, and its marks are the means around their 10% and 90% points. Its count includes its share of the bonds, so a formally empty shell has one too.", "Energies are from the Fermi level, and states are counted down to −12 eV, or −17 for Ga 4s and Ga 4p. A shell may have gaps between its marks, so its centre is a mean and needn't be a level. Weight in a distant band can pull a mark far out, and the centre too.", "Densities of states are of both spins, and are converged to about 5%, except beside narrow peaks and in dips. Those at the Fermi level are averaged over about 0.1 eV, so beside a steep edge they take in its tail.", "The rest of the states lies in shells that aren't named, such as most elements' outer s, or in no orbital, as between the atoms. Most metals' empty p shells aren't projected on, so their neighbours' counts and shares take in part of that weight.", "These states are calculated without spin–orbit coupling, which would split Pt 5d."], "structure": {"cell": {"a": 4.237, "c": 10.839}, "sites": [["Mg", "2g", 0, 0, 0.3182], ["Pt", "1a", 0, 0, 0], ["Ga", "2e", 0, 0.5, 0.5], ["Ga", "2h", 0.5, 0.5, 0.3049], ["Ga", "4i", 0, 0.5, 0.134]], "relaxed_in": "r²SCAN", "starting_structure": "a calculated one from the Alexandria database"}, "values": {"filled_shells": {"Pt 5d": {"electrons_per_atom": 8.9, "centre_eV": -4.45, "lower_mark_eV": -6.3, "upper_mark_eV": -2.3}, "Ga 4s": {"electrons_per_atom": 1.2, "centre_eV": -6.09, "lower_mark_eV": -10.0, "upper_mark_eV": -1.3}, "Ga 4p": {"electrons_per_atom": 2.2, "centre_eV": -4.04, "lower_mark_eV": -8.8, "upper_mark_eV": -0.8}}, "states_at_the_fermi_level_per_eV_per_atom": 0.34, "mean_states_per_eV_per_atom_in_ranges_from_the_fermi_level": {"−1.5 to 0 eV": 0.33, "−0.3 to 0 eV": 0.33, "0 to 0.3 eV": 0.35, "0 to 1.5 eV": 0.33}, "shares_at_the_fermi_level_percent": {"Ga 4p": 58, "Ga 4s": 24, "Pt 5d": 5, "the rest": 13}, "states_at_the_fermi_level_per_eV_per_atom_of_its_element": {"Pt 5d": 0.19, "Ga 4s": 0.11, "Ga 4p": 0.27}}, "ground_state": {"method": "r²SCAN", "program": "our DFT code", "energy_above_hull_meV_per_atom": 97, "magnetic_order": "none"}, "notes_on_the_results": {"notes": ["Within 1.5 eV of the Fermi level the density of states, per eV and atom and averaged over about 0.1 eV, is highest (0.39) at +1.10 eV. Within 1.5 eV of the Fermi level it is lowest (0.28) at +1.35 eV."]}, "run_times": {"this_property": ["Our DFT code, r²SCAN single point with density of states (11 atoms, 324 k-points, 1,536-point k-mesh for the density of states): 17 s on 16 vCPUs (AMD EPYC)."]}}